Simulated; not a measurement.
{"formula": "Cu2Co(AsO4)2", "space_group": "P-1", "property": "electric field gradients and quadrupole couplings", "method": {"name": "r²SCAN+U (U = 3 eV on Cu and 2.3 eV on Co)", "program": "dft", "known_error": "In our tests on 74 crystals, none a known magnet or with a U, 83 quadrupole couplings lay typically 10% from the measured ones, but small ones can be far off, and in four salts with nearly degenerate d orbitals Fe's Mössbauer splittings were mostly 1.6 to 3 times too large."}, "notes": ["The gradients are for atoms at rest. Vzz is the tensor's principal value of largest size. A coupling is the size of eQVzz/h, for the isotope's tabulated quadrupole moment Q (Stone, IAEA, INDC(NDS)-0833, 2021). A site's number counts its element's sites in the structure's order.", "The gradients are those of the magnetic state, whose order, uneven filling of the orbitals or slight distortion can give a site a gradient or an asymmetry that the structure's symmetry forbids. Where it makes a site's atoms differ, the largest is given. An NQR line leaves out the hyperfine field of that order, which would split it.", "The remaining notes are on the crystal's structure and ground state.", "In our tests on ten oxides and oxychlorides of divalent Cu, the gap in r²SCAN with a U missed measured ones by 0.4 eV on average, and was from 1.0 too narrow to 0.4 too wide.", "r²SCAN+U can choose the wrong magnetic order, or give one to a crystal that really has none.", "Where Cu is beyond divalent, the gap and the moments can be false: r²SCAN with a U gave both to LaCuO₃, whose films are paramagnetic metals (Wang et al., arXiv:2504.07369, 2025)."], "caution": "Some of these results are doubtful; see the notes after them.", "structure": {"cell": {"a": 5.115, "b": 5.421, "c": 6.342, "alpha": 71.51, "beta": 86.19, "gamma": 67.83}, "sites": [["Cu", "2i", 0.2753, 0.2148, 0.3222], ["Co", "1a", 0, 0, 0], ["As", "2i", 0.3583, 0.363, 0.778], ["O", "2i", 0.1354, 0.6879, 0.6494], ["O", "2i", 0.2298, 0.2147, 0.0219], ["O", "2i", 0.3194, 0.6388, 0.176], ["O", "2i", 0.3706, 0.1396, 0.6332]], "relaxed_in": "r²SCAN+U (U = 3 eV on Cu and 2.3 eV on Co)", "starting_structure": "a calculated one from the Open Quantum Materials Database"}, "values": {"sites": {"Cu": {"Vzz_1e21_V_per_m2": 18.3, "asymmetry": 0.89, "Vzz_axis": "towards a neighbouring O", "isotope": "63Cu", "quadrupole_coupling_size_MHz": 97.1, "highest_NQR_line_MHz": 54.6}, "Co": {"Vzz_1e21_V_per_m2": 7.64, "asymmetry": 0.69, "isotope": "59Co", "quadrupole_coupling_size_MHz": 77.6, "highest_NQR_line_MHz": 15.8}, "As": {"Vzz_1e21_V_per_m2": -6.31, "asymmetry": 0.67, "isotope": "75As", "quadrupole_coupling_size_MHz": 47.5, "highest_NQR_line_MHz": 25.5}, "O1": {"Vzz_1e21_V_per_m2": 13.1, "asymmetry": 0.45, "isotope": "17O", "quadrupole_coupling_size_MHz": 8.11, "highest_NQR_line_MHz": 2.34}, "O2": {"Vzz_1e21_V_per_m2": 12.1, "asymmetry": 0.84, "isotope": "17O", "quadrupole_coupling_size_MHz": 7.5, "highest_NQR_line_MHz": 2.04}, "O3": {"Vzz_1e21_V_per_m2": 13.0, "asymmetry": 0.47, "isotope": "17O", "quadrupole_coupling_size_MHz": 8.04, "highest_NQR_line_MHz": 2.32}, "O4": {"Vzz_1e21_V_per_m2": 11.8, "asymmetry": 0.58, "isotope": "17O", "quadrupole_coupling_size_MHz": 7.32, "highest_NQR_line_MHz": 2.08}}}, "ground_state": {"method": "r²SCAN+U", "program": "dft", "energy_above_hull_meV_per_atom": 30, "magnetic_order": "antiferromagnetic"}, "notes_on_the_results": {"notes": ["By Löwdin's projections, Cu's d orbitals hold 9.23 electrons, and dxy + dx²−y² − (dxz + dyz)/2 − dz² is +0.59, with z along the axis of Vzz. These counts move charge from anions to cations, so they compare only between sites with like neighbours, and to about 0.03 electron. A positive imbalance makes Vzz more positive, but uneven p orbitals, which aren't counted, often outweigh it.", "Where the asymmetry is near 1, Vzz's sign and axis say little.", "The remaining notes are on the crystal's structure and ground state.", "The electrons with a U may settle in several states, and this is the lowest that a search found in this cell."]}, "run_times": {"this_property": ["r²SCAN+U single point with electric field gradients (26 atoms, 160 k-points, spin-polarised): 78 s on 16 vCPUs (AMD EPYC).", "r²SCAN+U single point (26 atoms, 160 k-points, spin-polarised): 94 s on 16 vCPUs (AMD EPYC).", "Together these used 46 vCPU-minutes."]}}